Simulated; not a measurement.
{"material": "amorphous Er₀.₅Sc₀.₅O₀.₉₁N₀.₃₉ on GaAs", "family": "amorphous insulators on silicon, germanium and other cubic channels", "design": {"channel": "GaAs", "host": "Sc", "guest": "Er", "share": 0.5, "nitrogen": 0.3}, "what": "one periodic stack of amorphous Er₀.₅Sc₀.₅O₀.₉₁N₀.₃₉ and GaAs(001), with two interfaces", "formula": "Er29Ga48Sc29As40N26O60", "method": "A stack is periodic, with two abrupt interfaces on GaAs(001), and has no native oxide, interlayer, hydrogen or fixed charge. Both of the channel's faces end in Ga. The insulator has just enough extra anions to take the electrons of the faces' cut bonds. The insulator was melted and quenched between the faces by the learned potential PET-MAD, with every mass set to 25 u, under restraints that keep the channel whole, its back bonds free of anions, the anions apart and the film unpolarised. Then r²SCAN relaxed it for up to about eight steps at one k-point, with the channel's inner planes held, and lined up the two sides by the potentials at their atoms. The insulator's edges are medians over 6 cells of the glass alone, which PET-MAD quenched and r²SCAN relaxed. They are from PBE0 with 1/ε∞ of exact exchange, in one snapshot of PET-MAD's zero-point and 300 K vibrations. The channel's edges are HSE06's at r²SCAN's lattice, with the valence edge raised as spin–orbit coupling raises r²SCAN's. The code is our DFT code, but for the channel's lattice and spin–orbit shift and the glass's ε∞, which are VASP's.", "check_against_measurements": {"summary": "This method failed its check, against internal photoemission from one group on 12 channels and photoemission from seven groups on silicon. Between channels, a change in the insulator's conduction edge over the channel's valence edge was 0.68 eV off (root mean square), where 0.5 was allowed and predicting no change gives 0.70. A change of insulator was 0.69 eV off for electrons, against 0.64, and 0.87 for holes, against 0.92. Without silica, both were about twice as far off as predicting no change. Against internal photoemission, the conduction edges of insulators other than silica lay 0.5 eV too low on silicon, on average, and 0.5 eV too high on germanium. Barriers for holes were 0.7 eV too high on average, and Al₂O₃'s and HfO₂'s on silicon 0.9 to 2.3 eV too high. Nine of the alloy channels weren't compared, SiGe among them. The channel's gap, which the barrier for electrons subtracts, is unchecked, as are the density, the permittivity and the bonds.", "properties": {}}, "known_limit": "Where our DFT code holds a lanthanide's 4f shell in the core, it uses pslibrary's PAW files with an added f projector. That projector was set by agreement with VASP, so a repeat in VASP isn't wholly independent.", "caveats": ["The potential feels no long-range field, and it sets where the ions near the interface end up, and so the interface's dipole. Melting eight pairs again in r²SCAN moved their mean barriers by up to 0.7 eV, and the standard errors leave that out.", "A stack has a gap if r²SCAN gives it over 0.3 eV at its one k-point. The others are averaged in, and the mean is unsound if they are the majority.", "The learned potential treated Er as Y. DFT has Er with its 4f shell in the core, so the edges leave out any 4f levels.", "By our own rule, a cell is partly crystallised if its cations' strongest Bragg peak is over half a perfect crystal's. Glassy ones have 0.15 to 0.4 of it, and some lie between.", "The hybrid's gaps of these glasses can miss those of real films by about 2 eV either way. Silica's is 9.9 eV against a measured 8.9 (Afanas'ev and Stesmans, 2000)."], "this_stack": {"electron_barrier_ev": 1.419, "hole_barrier_ev": 1.082, "r2scan_gap_at_one_k_point_ev": 1.626}, "mean_of_all_stacks": {"electron_barrier_ev": 1.32, "hole_barrier_ev": 1.184, "percent_with_a_gap": 80.0}, "partly_crystallised": false, "strongest_bragg_peak_of_the_cations": 0.322, "mean_atom_of_the_channel_faces": {"bonds_to_insulator_anions": 1.812, "bonds_to_insulator_cations": 0.062, "bonds_along_the_face": 0.0, "share_with_under_four_bonds": 0.25}, "largest_force_left_ev_angstrom": 0.068, "quench_ps": 13.8, "structure_from_learned_potential": {"lattice_angstrom": [[11.336, 0.0, 0.0], [0.0, 11.336, 0.0], [0.0, 0.0, 32.426]], "sites_fractional": [["Ga", 0.0328, 0.0532, 0.4457], ["Ga", 0.2355, 0.2653, 0.4305], ["Ga", 0.0239, 0.5314, 0.4333], ["Ga", 0.2991, 0.796, 0.4325], ["Ga", 0.5162, 0.0205, 0.4301], ["Ga", 0.7412, 0.25, 0.4546], ["Ga", 0.522, 0.5257, 0.4425], ["Ga", 0.7368, 0.7542, 0.4351], ["As", 0.1157, 0.3874, 0.3884], ["As", 0.3766, 0.1414, 0.3927], ["As", 0.1273, 0.8897, 0.3994], ["As", 0.3811, 0.6279, 0.3952], ["As", 0.6292, 0.3748, 0.402], ["As", 0.8768, 0.1374, 0.4003], ["As", 0.632, 0.8841, 0.3889], ["As", 0.8792, 0.6391, 0.3941], ["Ga", 0.9942, 0.2485, 0.3493], ["Ga", 0.2543, 0.0065, 0.3506], ["Ga", 0.0081, 0.7597, 0.3502], ["Ga", 0.255, 0.5068, 0.3487], ["Ga", 0.5075, 0.2584, 0.3508], ["Ga", 0.7626, 0.0094, 0.3502], ["Ga", 0.5041, 0.7526, 0.3488], ["Ga", 0.751, 0.4998, 0.3528], ["As", 0.125, 0.125, 0.3059], ["As", 0.375, 0.375, 0.3059], ["As", 0.125, 0.625, 0.3059], ["As", 0.375, 0.875, 0.3059], ["As", 0.625, 0.125, 0.3059], ["As", 0.875, 0.375, 0.3059], ["As", 0.625, 0.625, 0.3059], ["As", 0.875, 0.875, 0.3059], ["Ga", 0.0, 0.0, 0.2622], ["Ga", 0.25, 0.25, 0.2622], ["Ga", 0.0, 0.5, 0.2622], ["Ga", 0.25, 0.75, 0.2622], ["Ga", 0.5, 0.0, 0.2622], ["Ga", 0.75, 0.25, 0.2622], ["Ga", 0.5, 0.5, 0.2622], ["Ga", 0.75, 0.75, 0.2622], ["As", 0.125, 0.375, 0.2185], ["As", 0.375, 0.125, 0.2185], ["As", 0.125, 0.875, 0.2185], ["As", 0.375, 0.625, 0.2185], ["As", 0.625, 0.375, 0.2185], ["As", 0.875, 0.125, 0.2185], ["As", 0.625, 0.875, 0.2185], ["As", 0.875, 0.625, 0.2185], ["Ga", 0.0, 0.25, 0.1748], ["Ga", 0.25, 0.0, 0.1748], ["Ga", 0.0, 0.75, 0.1748], ["Ga", 0.25, 0.5, 0.1748], ["Ga", 0.5, 0.25, 0.1748], ["Ga", 0.75, 0.0, 0.1748], ["Ga", 0.5, 0.75, 0.1748], ["Ga", 0.75, 0.5, 0.1748], ["As", 0.125, 0.125, 0.1311], ["As", 0.375, 0.375, 0.1311], ["As", 0.125, 0.625, 0.1311], ["As", 0.375, 0.875, 0.1311], ["As", 0.625, 0.125, 0.1311], ["As", 0.875, 0.375, 0.1311], ["As", 0.625, 0.625, 0.1311], ["As", 0.875, 0.875, 0.1311], ["Ga", 0.9957, 0.0005, 0.0858], ["Ga", 0.2564, 0.2437, 0.0844], ["Ga", 0.0042, 0.4957, 0.0877], ["Ga", 0.2503, 0.7536, 0.0871], ["Ga", 0.4967, 0.0032, 0.0835], ["Ga", 0.755, 0.2446, 0.0894], ["Ga", 0.4992, 0.4961, 0.0889], ["Ga", 0.7529, 0.7546, 0.0867], ["As", 0.123, 0.3663, 0.0422], ["As", 0.3756, 0.1246, 0.0331], ["As", 0.12, 0.8737, 0.042], ["As", 0.3875, 0.6298, 0.0442], ["As", 0.6228, 0.3584, 0.0472], ["As", 0.8712, 0.13, 0.0409], ["As", 0.6368, 0.8838, 0.0408], ["As", 0.8908, 0.6315, 0.0437], ["Ga", 0.9975, 0.2404, 0.9926], ["Ga", 0.1961, 0.0107, 0.9896], ["Ga", 0.0301, 0.7328, 0.9921], ["Ga", 0.2251, 0.5313, 0.0133], ["Ga", 0.5494, 0.226, 0.9895], ["Ga", 0.7371, 0.0305, 0.9913], ["Ga", 0.5404, 0.7325, 0.0007], ["Ga", 0.7237, 0.5251, 0.0209], ["O", 0.4737, 0.5385, 0.4978], ["Er", 0.8267, 0.0036, 0.7686], ["Sc", 0.7329, 0.4792, 0.5896], ["Er", 0.9497, 0.4833, 0.6499], ["N", 0.7364, 0.0495, 0.8414], ["O", 0.8928, 0.5314, 0.9083], ["N", 0.6507, 0.57, 0.9017], ["O", 0.5099, 0.663, 0.6715], ["Er", 0.1247, 0.5349, 0.7453], ["Er", 0.5695, 0.4859, 0.6718], ["O", 0.3923, 0.4445, 0.6323], ["N", 0.6815, 0.0751, 0.5512], ["N", 0.3969, 0.7724, 0.7515], ["O", 0.9758, 0.9916, 0.4953], ["Sc", 0.1771, 0.7325, 0.9217], ["Er", 0.7967, 0.5433, 0.7511], ["N", 0.9733, 0.1727, 0.6765], ["O", 0.7968, 0.8634, 0.6213], ["N", 0.9958, 0.779, 0.9369], ["Sc", 0.903, 0.0266, 0.6456], ["N", 0.0658, 0.9155, 0.6244], ["O", 0.3124, 0.7704, 0.8772], ["Sc", 0.529, 0.5129, 0.9379], ["O", 0.586, 0.3488, 0.9496], ["Sc", 0.5974, 0.211, 0.641], ["Sc", 0.5142, 0.169, 0.5535], ["Er", 0.3081, 0.7034, 0.8127], ["N", 0.4857, 0.1, 0.6118], ["O", 0.1681, 0.3581, 0.921], ["Er", 0.2468, 0.4314, 0.8612], ["N", 0.1923, 0.8699, 0.8027], ["N", 0.2526, 0.5208, 0.7999], ["Er", 0.6315, 0.6659, 0.5194], ["O", 0.9546, 0.4529, 0.7203], ["Sc", 0.7869, 0.2203, 0.5673], ["O", 0.3914, 0.0825, 0.5202], ["Er", 0.6283, 0.4987, 0.8385], ["N", 0.5075, 0.9641, 0.8794], ["O", 0.731, 0.0932, 0.6431], ["O", 0.2429, 0.9587, 0.6949], ["N", 0.5108, 0.6615, 0.8221], ["Sc", 0.2294, 0.5386, 0.6226], ["O", 0.3887, 0.0224, 0.7979], ["N", 0.8202, 0.2775, 0.5047], ["Sc", 0.3595, 0.1969, 0.7939], ["N", 0.7086, 0.3226, 0.8725], ["Er", 0.3202, 0.3298, 0.6827], ["Sc", 0.0399, 0.9924, 0.561], ["O", 0.3953, 0.3066, 0.5483], ["O", 0.4792, 0.783, 0.9507], ["O", 0.2208, 0.1761, 0.6596], ["Sc", 0.0499, 0.4787, 0.9368], ["O", 0.5516, 0.8592, 0.6352], ["O", 0.0499, 0.3779, 0.8344], ["O", 0.7183, 0.8144, 0.8875], ["N", 0.3039, 0.5096, 0.7116], ["Er", 0.7906, 0.6864, 0.9322], ["Sc", 0.7677, 0.3963, 0.9222], ["Er", 0.769, 0.007, 0.4969], ["O", 0.1751, 0.1036, 0.5739], ["O", 0.9045, 0.8655, 0.8077], ["O", 0.5387, 0.2033, 0.8198], ["N", 0.8896, 0.3762, 0.5949], ["Er", 0.0097, 0.9764, 0.924], ["Sc", 0.605, 0.3104, 0.7436], ["O", 0.9294, 0.1075, 0.5877], ["Sc", 0.5642, 0.0149, 0.8199], ["Er", 0.9726, 0.5473, 0.8429], ["Er", 0.4433, 0.73, 0.6045], ["Er", 0.3024, 0.0282, 0.6243], ["Er", 0.8682, 0.2685, 0.7232], ["O", 0.7039, 0.1622, 0.7483], ["O", 0.0408, 0.626, 0.6149], ["N", 0.2274, 0.9324, 0.9368], ["Er", 0.2447, 0.22, 0.5218], ["O", 0.5761, 0.5829, 0.5834], ["O", 0.1511, 0.1539, 0.4624], ["N", 0.6234, 0.3279, 0.5912], ["N", 0.0898, 0.1249, 0.9659], ["O", 0.5151, 0.3003, 0.686], ["O", 0.7752, 0.5913, 0.6395], ["Er", 0.6877, 0.7557, 0.6657], ["O", 0.6514, 0.8768, 0.7874], ["O", 0.44, 0.4335, 0.8846], ["O", 0.9926, 0.6321, 0.7827], ["N", 0.2621, 0.7085, 0.6425], ["O", 0.2749, 0.2373, 0.8456], ["N", 0.0619, 0.5743, 0.4858], ["Er", 0.5138, 0.253, 0.8887], ["Er", 0.08, 0.1974, 0.8176], ["Er", 0.2752, 0.9604, 0.8577], ["O", 0.372, 0.1612, 0.9247], ["O", 0.4172, 0.8989, 0.4513], ["O", 0.2477, 0.7546, 0.4875], ["Er", 0.4322, 0.9823, 0.9455], ["O", 0.1943, 0.1662, 0.761], ["O", 0.3089, 0.5714, 0.5668], ["Sc", 0.1098, 0.8431, 0.682], ["O", 0.1328, 0.4076, 0.6483], ["Sc", 0.3008, 0.9226, 0.7552], ["N", 0.6087, 0.094, 0.96], ["O", 0.4185, 0.3159, 0.7554], ["Sc", 0.398, 0.4889, 0.7633], ["O", 0.1151, 0.3442, 0.5507], ["O", 0.7305, 0.3815, 0.7861], ["O", 0.7548, 0.8146, 0.4883], ["O", 0.1506, 0.7201, 0.7261], ["O", 0.1091, 0.0785, 0.8732], ["O", 0.306, 0.8708, 0.5801], ["O", 0.5711, 0.5189, 0.7452], ["O", 0.5281, 0.8058, 0.5454], ["N", 0.0351, 0.8035, 0.547], ["Sc", 0.3395, 0.684, 0.6984], ["Sc", 0.1155, 0.0968, 0.707], ["Sc", 0.7614, 0.7913, 0.8269], ["N", 0.1435, 0.6111, 0.9732], ["Sc", 0.2018, 0.187, 0.9172], ["O", 0.7276, 0.3902, 0.7004], ["Er", 0.0713, 0.2447, 0.6123], ["O", 0.7825, 0.6123, 0.8196], ["O", 0.2771, 0.3643, 0.4727], ["O", 0.9229, 0.3512, 0.9588], ["Er", 0.8949, 0.7247, 0.5861], ["Sc", 0.6433, 0.9787, 0.6042], ["O", 0.1265, 0.5828, 0.886], ["N", 0.6459, 0.6134, 0.9824], ["Sc", 0.6954, 0.9968, 0.8991], ["O", 0.8054, 0.5883, 0.5461], ["Er", 0.9543, 0.4243, 0.5293], ["Er", 0.5164, 0.7588, 0.8835], ["Sc", 0.7419, 0.2249, 0.8213], ["Sc", 0.0424, 0.81, 0.7718], ["Sc", 0.4626, 0.441, 0.5749], ["Er", 0.3826, 0.8969, 0.5185], ["O", 0.7244, 0.7095, 0.729], ["O", 0.9138, 0.1752, 0.7847], ["O", 0.6424, 0.632, 0.4523], ["O", 0.8242, 0.9853, 0.9445], ["Er", 0.2726, 0.537, 0.5017], ["N", 0.9943, 0.936, 0.7225], ["Sc", 0.5635, 0.7218, 0.7644], ["Sc", 0.1585, 0.7794, 0.5951], ["Sc", 0.0649, 0.7614, 0.4903], ["O", 0.6375, 0.1025, 0.4586]]}, "structure_after_r2scan": {"lattice_angstrom": [[11.336, 0.0, 0.0], [0.0, 11.336, 0.0], [0.0, 0.0, 32.426]], "sites_fractional": [["Ga", 0.0277, 0.0365, 0.445], ["Ga", 0.2257, 0.2562, 0.4325], ["Ga", 0.0145, 0.5202, 0.4355], ["Ga", 0.2902, 0.7876, 0.4335], ["Ga", 0.5071, 0.0086, 0.432], ["Ga", 0.7348, 0.2348, 0.4556], ["Ga", 0.513, 0.5212, 0.4407], ["Ga", 0.727, 0.7446, 0.4368], ["As", 0.1125, 0.382, 0.389], ["As", 0.3732, 0.1372, 0.3944], ["As", 0.1268, 0.8856, 0.3973], ["As", 0.3764, 0.6255, 0.3938], ["As", 0.6257, 0.3684, 0.4025], ["As", 0.8735, 0.1316, 0.4004], ["As", 0.6272, 0.8781, 0.3895], ["As", 0.8759, 0.6356, 0.3952], ["Ga", 0.991, 0.2449, 0.3498], ["Ga", 0.2533, 0.0052, 0.3508], ["Ga", 0.0047, 0.7559, 0.3508], ["Ga", 0.2509, 0.5027, 0.349], ["Ga", 0.5047, 0.255, 0.3516], ["Ga", 0.7588, 0.0056, 0.351], ["Ga", 0.501, 0.7498, 0.3487], ["Ga", 0.7478, 0.4964, 0.3537], ["As", 0.125, 0.125, 0.3059], ["As", 0.375, 0.375, 0.3059], ["As", 0.125, 0.625, 0.3059], ["As", 0.375, 0.875, 0.3059], ["As", 0.625, 0.125, 0.3059], ["As", 0.875, 0.375, 0.3059], ["As", 0.625, 0.625, 0.3059], ["As", 0.875, 0.875, 0.3059], ["Ga", 0.0, 0.0, 0.2622], ["Ga", 0.25, 0.25, 0.2622], ["Ga", 0.0, 0.5, 0.2622], ["Ga", 0.25, 0.75, 0.2622], ["Ga", 0.5, 0.0, 0.2622], ["Ga", 0.75, 0.25, 0.2622], ["Ga", 0.5, 0.5, 0.2622], ["Ga", 0.75, 0.75, 0.2622], ["As", 0.125, 0.375, 0.2185], ["As", 0.375, 0.125, 0.2185], ["As", 0.125, 0.875, 0.2185], ["As", 0.375, 0.625, 0.2185], ["As", 0.625, 0.375, 0.2185], ["As", 0.875, 0.125, 0.2185], ["As", 0.625, 0.875, 0.2185], ["As", 0.875, 0.625, 0.2185], ["Ga", 0.0, 0.25, 0.1748], ["Ga", 0.25, 0.0, 0.1748], ["Ga", 0.0, 0.75, 0.1748], ["Ga", 0.25, 0.5, 0.1748], ["Ga", 0.5, 0.25, 0.1748], ["Ga", 0.75, 0.0, 0.1748], ["Ga", 0.5, 0.75, 0.1748], ["Ga", 0.75, 0.5, 0.1748], ["As", 0.125, 0.125, 0.1311], ["As", 0.375, 0.375, 0.1311], ["As", 0.125, 0.625, 0.1311], ["As", 0.375, 0.875, 0.1311], ["As", 0.625, 0.125, 0.1311], ["As", 0.875, 0.375, 0.1311], ["As", 0.625, 0.625, 0.1311], ["As", 0.875, 0.875, 0.1311], ["Ga", 0.9955, 0.999, 0.085], ["Ga", 0.2561, 0.2424, 0.0841], ["Ga", 0.0049, 0.4937, 0.0874], ["Ga", 0.2493, 0.7535, 0.0866], ["Ga", 0.4972, 0.0015, 0.083], ["Ga", 0.7536, 0.2454, 0.0885], ["Ga", 0.499, 0.4952, 0.0882], ["Ga", 0.7525, 0.7537, 0.0867], ["As", 0.119, 0.3601, 0.0416], ["As", 0.3697, 0.1171, 0.0326], ["As", 0.1158, 0.8676, 0.0408], ["As", 0.384, 0.6275, 0.0435], ["As", 0.6165, 0.3534, 0.046], ["As", 0.8663, 0.1243, 0.0403], ["As", 0.6362, 0.8795, 0.0404], ["As", 0.8862, 0.6258, 0.0437], ["Ga", 0.9915, 0.2319, 0.9916], ["Ga", 0.1898, 0.002, 0.9874], ["Ga", 0.02, 0.7239, 0.9914], ["Ga", 0.2201, 0.5267, 0.0129], ["Ga", 0.5365, 0.2142, 0.9884], ["Ga", 0.7313, 0.0245, 0.9894], ["Ga", 0.5372, 0.7288, 0.0001], ["Ga", 0.7173, 0.5207, 0.0205], ["O", 0.456, 0.5363, 0.4944], ["Er", 0.812, 0.9884, 0.7718], ["Sc", 0.716, 0.4598, 0.5891], ["Er", 0.9333, 0.4617, 0.65], ["N", 0.7209, 0.0338, 0.8397], ["O", 0.8813, 0.5206, 0.908], ["N", 0.6417, 0.553, 0.902], ["O", 0.4933, 0.6367, 0.67], ["Er", 0.1075, 0.5178, 0.7466], ["Er", 0.5618, 0.4635, 0.6744], ["O", 0.3746, 0.4196, 0.6334], ["N", 0.6684, 0.0533, 0.5505], ["N", 0.3808, 0.7495, 0.7518], ["O", 0.9698, 0.9611, 0.4921], ["Sc", 0.164, 0.7198, 0.9211], ["Er", 0.7846, 0.5224, 0.7525], ["N", 0.9545, 0.1536, 0.6783], ["O", 0.779, 0.8358, 0.6209], ["N", 0.9849, 0.7712, 0.9363], ["Sc", 0.8855, 0.0097, 0.6463], ["N", 0.0513, 0.8991, 0.6256], ["O", 0.3062, 0.7528, 0.8776], ["Sc", 0.5173, 0.5026, 0.938], ["O", 0.5713, 0.3378, 0.9489], ["Sc", 0.5783, 0.1863, 0.6408], ["Sc", 0.4987, 0.1464, 0.5526], ["Er", 0.3061, 0.6852, 0.8138], ["N", 0.4677, 0.0755, 0.6109], ["O", 0.1561, 0.3466, 0.9203], ["Er", 0.231, 0.42, 0.8609], ["N", 0.1794, 0.8424, 0.8047], ["N", 0.2424, 0.5082, 0.8001], ["Er", 0.6148, 0.6502, 0.5198], ["O", 0.9396, 0.4331, 0.7212], ["Sc", 0.7721, 0.199, 0.5695], ["O", 0.3738, 0.0624, 0.5197], ["Er", 0.615, 0.489, 0.8387], ["N", 0.495, 0.9507, 0.8786], ["O", 0.714, 0.0711, 0.6408], ["O", 0.228, 0.9402, 0.6963], ["N", 0.5138, 0.6592, 0.8228], ["Sc", 0.2138, 0.5149, 0.6238], ["O", 0.3679, 0.0034, 0.7996], ["N", 0.8115, 0.26, 0.5062], ["Sc", 0.339, 0.1791, 0.7952], ["N", 0.6942, 0.3071, 0.873], ["Er", 0.3067, 0.3079, 0.6826], ["Sc", 0.0292, 0.973, 0.5641], ["O", 0.3846, 0.2865, 0.5465], ["O", 0.4756, 0.7822, 0.9509], ["O", 0.2046, 0.1565, 0.6603], ["Sc", 0.0391, 0.4674, 0.9367], ["O", 0.5355, 0.8331, 0.6348], ["O", 0.0379, 0.3673, 0.8343], ["O", 0.7051, 0.8001, 0.8875], ["N", 0.28, 0.4859, 0.7107], ["Er", 0.7783, 0.6725, 0.9307], ["Sc", 0.7545, 0.3855, 0.9218], ["Er", 0.761, 0.9922, 0.497], ["O", 0.1644, 0.085, 0.5755], ["O", 0.884, 0.8429, 0.8075], ["O", 0.5198, 0.1887, 0.8202], ["N", 0.8736, 0.3577, 0.5953], ["Er", 0.0026, 0.9684, 0.9238], ["Sc", 0.5875, 0.2901, 0.7449], ["O", 0.9172, 0.0896, 0.5889], ["Sc", 0.5479, 0.0009, 0.8185], ["Er", 0.9595, 0.5334, 0.8437], ["Er", 0.4271, 0.708, 0.6043], ["Er", 0.2841, 0.0082, 0.6249], ["Er", 0.8539, 0.2509, 0.725], ["O", 0.6904, 0.1449, 0.75], ["O", 0.0182, 0.6065, 0.6167], ["N", 0.2206, 0.9228, 0.9347], ["Er", 0.231, 0.2028, 0.5231], ["O", 0.5571, 0.562, 0.5806], ["O", 0.1421, 0.1406, 0.4627], ["N", 0.6078, 0.3055, 0.5921], ["N", 0.0823, 0.1156, 0.9644], ["O", 0.5012, 0.2812, 0.6859], ["O", 0.7505, 0.5621, 0.6408], ["Er", 0.6698, 0.7282, 0.6641], ["O", 0.6392, 0.8662, 0.7838], ["O", 0.4263, 0.4242, 0.8834], ["O", 0.9755, 0.6106, 0.783], ["N", 0.2472, 0.6854, 0.6425], ["O", 0.2557, 0.228, 0.8468], ["N", 0.05, 0.559, 0.4882], ["Er", 0.501, 0.2474, 0.888], ["Er", 0.0637, 0.1858, 0.8188], ["Er", 0.259, 0.9392, 0.8575], ["O", 0.3657, 0.1554, 0.9248], ["O", 0.4094, 0.8866, 0.4533], ["O", 0.2337, 0.7448, 0.4873], ["Er", 0.4243, 0.9758, 0.9428], ["O", 0.1727, 0.1493, 0.7639], ["O", 0.2919, 0.547, 0.5672], ["Sc", 0.0923, 0.8268, 0.6841], ["O", 0.1119, 0.3855, 0.6473], ["Sc", 0.2838, 0.8994, 0.7561], ["N", 0.5978, 0.0817, 0.9595], ["O", 0.3963, 0.2905, 0.7537], ["Sc", 0.3772, 0.464, 0.7613], ["O", 0.0964, 0.3157, 0.5523], ["O", 0.7078, 0.3685, 0.7875], ["O", 0.7374, 0.8044, 0.4903], ["O", 0.131, 0.6989, 0.7262], ["O", 0.096, 0.062, 0.8718], ["O", 0.2888, 0.8494, 0.5809], ["O", 0.5478, 0.496, 0.7442], ["O", 0.5105, 0.7866, 0.5461], ["N", 0.0185, 0.7847, 0.5489], ["Sc", 0.324, 0.6593, 0.6978], ["Sc", 0.0989, 0.0792, 0.7088], ["Sc", 0.7381, 0.7707, 0.8257], ["N", 0.1352, 0.6026, 0.9727], ["Sc", 0.1953, 0.177, 0.9145], ["O", 0.7138, 0.3697, 0.7038], ["Er", 0.0573, 0.2244, 0.6132], ["O", 0.7703, 0.5923, 0.82], ["O", 0.2602, 0.3517, 0.4761], ["O", 0.9126, 0.3418, 0.9587], ["Er", 0.8788, 0.7033, 0.586], ["Sc", 0.6264, 0.9528, 0.603], ["O", 0.1126, 0.5696, 0.8856], ["N", 0.64, 0.6077, 0.9813], ["Sc", 0.6855, 0.9841, 0.8977], ["O", 0.7882, 0.5731, 0.5466], ["Er", 0.9424, 0.4025, 0.5313], ["Er", 0.505, 0.7506, 0.8848], ["Sc", 0.7264, 0.2117, 0.8214], ["Sc", 0.026, 0.7884, 0.7736], ["Sc", 0.4469, 0.4169, 0.5772], ["Er", 0.3662, 0.878, 0.5203], ["O", 0.7081, 0.6802, 0.7272], ["O", 0.8983, 0.1626, 0.7867], ["O", 0.6385, 0.6183, 0.453], ["O", 0.8193, 0.9849, 0.9422], ["Er", 0.2611, 0.5259, 0.5025], ["N", 0.9831, 0.9197, 0.7252], ["Sc", 0.5504, 0.7078, 0.7626], ["Sc", 0.1415, 0.7578, 0.5971], ["Sc", 0.0478, 0.7515, 0.4919], ["O", 0.634, 0.0887, 0.4585]]}, "definitions": "The barrier for holes is the channel's valence edge less the insulator's, and that for electrons is the insulator's conduction edge less the channel's. By our own rule, the glass's valence edge passes over one filled level for every 20 anions, which in oxides usually puts it 0.2 to 0.7 eV under the highest, and with nitrogen can put it further. Its conduction edge passes over up to as many empty levels that are spread over fewer than ten atoms.", "run_times": ["r²SCAN and HSE06 on the channel's crystal in our DFT code (8 atoms): 46 s on 16 vCPUs (Intel Xeon).", "melt, quench and vibrations of the glass with PET-MAD, 6 runs (106 atoms): 970 to 2,035 s each on 4 vCPUs (Intel Xeon).", "r²SCAN relaxation of the glass in our DFT code, 6 runs (106 atoms): 357 to 1,225 s each on 16 vCPUs (AMD EPYC, Intel Xeon).", "levels of the glass in our DFT code, once with HSE06 and twice with dielectric-dependent PBE0, 6 runs (106 atoms): 338 to 876 s each on 16 vCPUs (AMD EPYC, Intel Xeon).", "melt and quench of the insulator on the channel with PET-MAD, 10 runs (232 atoms): 722 to 2,014 s each on 16 vCPUs (AMD EPYC, Intel Xeon).", "r²SCAN relaxation of the stack in our DFT code, 10 runs (232 atoms): 380 to 943 s each on 16 vCPUs (AMD EPYC, Intel Xeon)."]}